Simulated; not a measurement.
{"formula": "Ag2Ti4O9", "space_group": "C2/m", "property": "band gap under pressure", "method": {"name": "r²SCAN, from cells of slightly less and more volume with the shape and atoms relaxed, at 0 K", "program": "dft", "known_error": "In our tests of r²SCAN on nine mostly stiff crystals without moments, the gap's dE/d ln V was on average 1.0 eV from the measured one and its dE/dP 7 meV per GPa, though a soft crystal's error per GPa can be many times that."}, "notes": ["The remaining notes are on the crystal's structure and ground state.", "r²SCAN puts Cu's and Ag's filled d levels too high, so such a compound's gap is typically 0.8 to 1.5 eV too narrow, and can close."], "caution": "Some of these results are doubtful; see the notes after them.", "values": {"gap_slope_with_pressure_meV_per_GPa": null, "gap_slope_with_log_volume_eV": null, "least_direct_gap_slope_with_log_volume_eV": null, "hydrostatic_bulk_modulus_GPa": null}, "structure": {"cell": {"a": 17.558, "b": 3.721, "c": 12.132, "beta": 110.05}, "sites": [["Ag", "4i", 0.0187, 0, 0.38], ["Ag", "4i", 0.0599, 0, 0.1582], ["Ti", "4i", 0.2564, 0, 0.8363], ["Ti", "4i", 0.3017, 0, 0.6085], ["Ti", "4i", 0.3454, 0, 0.3818], ["Ti", "4i", 0.3854, 0, 0.1441], ["O", "4i", 0.144, 0, 0.8439], ["O", "4i", 0.1873, 0, 0.6333], ["O", "4i", 0.229, 0, 0.421], ["O", "4i", 0.2708, 0, 0.2058], ["O", "4i", 0.3189, 0, 0.9815], ["O", "4i", 0.3437, 0, 0.7662], ["O", "4i", 0.3881, 0, 0.5505], ["O", "4i", 0.4306, 0, 0.3348], ["O", "4i", 0.4813, 0, 0.136]], "relaxed_in": "r²SCAN", "starting_structure": "a calculated one from the Materials Cloud three-dimensional crystals database, as copied in the data set Massive Atomic Diversity"}, "ground_state": {"method": "r²SCAN", "program": "dft", "energy_above_hull_meV_per_atom": 20, "band_gap_eV": 1.96, "magnetic_order": "none"}, "notes_on_the_results": {"notes": ["Under pressure the structure rearranges, with atoms moving by up to 0.14 Å, so the numbers that follow may be far off, and don't count as results. With 2% less and more volume (steps of 0.02 in ln V), and the shape and atoms relaxed, the pressure changes by +1.75 and −1.65 GPa, which is a bulk modulus of 84.9 GPa. Each 1% of volume changes a by 0.66%, b by 0.04% and c by 0.53%, and the angles too. The r²SCAN gap changes by −19 meV when squeezed and by +52 meV when stretched. Those make no single slope. The squeezed side alone gives a dE/d ln V of 0.94 eV and the stretched side 2.58, and neither counts as a result. The least direct gap changes by −24 meV when squeezed and by +54 meV when stretched. Those make no single slope. The squeezed side alone gives a dE/d ln V of 1.22 eV and the stretched side 2.71, and neither counts as a result.", "Its elastic constants didn't settle whether the structure is mechanically stable, and these results are for it with its symmetry kept."]}, "run_times": {"this_property": ["r²SCAN relaxation in a fixed cell, 7 runs (30 atoms, 120 k-points): from 30 s (2 steps) to 75 s (7 steps) on 16 vCPUs (AMD EPYC), summing to 6.5 min.", "r²SCAN single point with band energies, 3 runs (30 atoms, 36 k-points, bands at 37 k-points): 13 to 17 s each on 16 vCPUs (AMD EPYC), summing to 43 s.", "Together these used 1.9 vCPU-hours."]}}